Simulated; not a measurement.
{"material": "amorphous P₀.₆Hf₀.₄O₂.₃ on 4H-SiC", "family": "amorphous insulators on GaN and silicon carbide", "design": {"channel": "4H-SiC", "host": "P", "guest": "Hf", "share": 0.4, "nitrogen": 0}, "what": "one periodic stack of amorphous P₀.₆Hf₀.₄O₂.₃ and 4H-SiC(0001), with two interfaces", "formula": "Hf12C120H24O81P18Si120", "method": "Quenched from the melt with the learned potential PET-MAD, and partly relaxed in r²SCAN with the channel's inner planes held. The barriers use this stack's line-up, HSE06 edges for the channel, and dielectric-dependent PBE0 edges for the vibrating glass. The channel is two mirrored halves, whose backs are capped with hydrogen and face each other across a gap.", "check_against_measurements": {"summary": "Barriers for holes were compared with 18 photoemission values from three groups, mostly of simple oxides on GaN. A change of insulator within one group's values was 0.63 eV off, against 1.03 eV for predicting no change, but among the metal oxides alone it was hardly better than predicting no change. Barriers for electrons failed the same check (1.6 eV off, no better than no change), and oxynitrides, the interface's own dipole and the other properties are unchecked.", "properties": {"barrier for holes": {"bar": "missed, with an error in a change of 0.63 eV, where 0.5 was allowed and predicting no change gives 1.03", "least_change_taken_as_resolved": "0.65 eV"}}, "failed": {"barrier for electrons": "an error in a change of 1.63 eV, against a bar of 0.50 and 1.60 for predicting no change"}}, "known_limit": "Against 12 measured cases on GaN and SiC, ten of this method's conduction edges were within about 0.8 eV, as often high as low. MgO's was about 3 eV too low, and that of an oxide of Al and Ti 1.5 eV too high. So a change in the barrier for electrons between insulators was no better than predicting none.", "caveats": ["By our own rule, a cell is partly crystallised if its cations' strongest Bragg peak is over half a perfect crystal's. Glassy ones have 0.15 to 0.4 of it, and some lie between.", "The hybrid's gaps of these glasses can miss those of real films by about 2 eV either way. Silica's is 9.9 eV against a measured 8.9 (Afanas'ev and Stesmans, 2000), and MgO's barriers on GaN are 2.3 eV for holes and 0.1 for electrons, against a measured 1.2 and 2.8 (Supardan and colleagues, 2019)."], "quench_ps": 13.8, "partly_crystallised": false, "strongest_bragg_peak_of_the_cations": 0.272, "barriers_ev": {"electrons": 4.052, "holes": 1.312}, "r2scan_gap_at_one_k_point_ev": 2.042, "largest_force_left_ev_angstrom": 0.24, "structure_from_learned_potential": {"lattice_angstrom": [[9.228, 5.328, 0.0], [-9.228, 5.328, 0.0], [0.0, 0.0, 46.825]], "sites_fractional": [["Si", 0.9996, 0.4986, 0.5822], ["Si", 0.1661, 0.8363, 0.5845], ["Si", 0.9945, 0.999, 0.5871], ["Si", 0.164, 0.3334, 0.5854], ["Si", 0.3372, 0.6697, 0.5853], ["Si", 0.3398, 0.1714, 0.5878], ["Si", 0.5059, 0.4973, 0.5871], ["Si", 0.667, 0.8318, 0.5824], ["Si", 0.4973, 0.9941, 0.5852], ["Si", 0.6654, 0.3291, 0.5853], ["Si", 0.8345, 0.665, 0.5848], ["Si", 0.8341, 0.1675, 0.5826], ["C", 0.1683, 0.6682, 0.5724], ["C", 0.3343, 0.0015, 0.5726], ["C", 0.1665, 0.166, 0.5744], ["C", 0.3351, 0.4999, 0.5742], ["C", 0.4991, 0.8318, 0.5707], ["C", 0.5013, 0.3327, 0.5713], ["C", 0.6682, 0.6643, 0.5716], ["C", 0.8339, 0.0013, 0.5709], ["C", 0.6641, 0.1615, 0.572], ["C", 0.8331, 0.4987, 0.5715], ["C", 0.9991, 0.8347, 0.5723], ["C", 0.0011, 0.3333, 0.5698], ["Si", 0.1673, 0.6673, 0.5313], ["Si", 0.3338, 0.001, 0.5318], ["Si", 0.1668, 0.1665, 0.5325], ["Si", 0.3339, 0.4998, 0.5322], ["Si", 0.4994, 0.8331, 0.5308], ["Si", 0.4999, 0.3332, 0.5317], ["Si", 0.6668, 0.6653, 0.5314], ["Si", 0.8339, 0.0005, 0.5309], ["Si", 0.6654, 0.1653, 0.5313], ["Si", 0.8326, 0.4998, 0.5312], ["Si", 0.9997, 0.834, 0.5316], ["Si", 0.0004, 0.3331, 0.5303], ["C", 0.1667, 0.5, 0.5181], ["C", 0.3333, 0.8333, 0.5181], ["C", 0.1667, 1.0, 0.5181], ["C", 0.3333, 0.3333, 0.5181], ["C", 0.5, 0.6667, 0.5181], ["C", 0.5, 0.1667, 0.5181], ["C", 0.6667, 0.5, 0.5181], ["C", 0.8333, 0.8333, 0.5181], ["C", 0.6667, 1.0, 0.5181], ["C", 0.8333, 0.3333, 0.5181], ["C", 0.0, 0.6667, 0.5181], ["C", 0.0, 0.1667, 0.5181], ["Si", 0.1667, 0.5, 0.4777], ["Si", 0.3333, 0.8333, 0.4777], ["Si", 0.1667, 1.0, 0.4777], ["Si", 0.3333, 0.3333, 0.4777], ["Si", 0.5, 0.6667, 0.4777], ["Si", 0.5, 0.1667, 0.4777], ["Si", 0.6667, 0.5, 0.4777], ["Si", 0.8333, 0.8333, 0.4777], ["Si", 0.6667, 1.0, 0.4777], ["Si", 0.8333, 0.3333, 0.4777], ["Si", 0.0, 0.6667, 0.4777], ["Si", 0.0, 0.1667, 0.4777], ["C", 0.1667, 0.6667, 0.4642], ["C", 0.3333, 0.0, 0.4642], ["C", 0.1667, 0.1667, 0.4642], ["C", 0.3333, 0.5, 0.4642], ["C", 0.5, 0.8333, 0.4642], ["C", 0.5, 0.3333, 0.4642], ["C", 0.6667, 0.6667, 0.4642], ["C", 0.8333, 0.0, 0.4642], ["C", 0.6667, 0.1667, 0.4642], ["C", 0.8333, 0.5, 0.4642], ["C", 0.0, 0.8333, 0.4642], ["C", 0.0, 0.3333, 0.4642], ["Si", 0.1667, 0.6667, 0.4239], ["Si", 0.3333, 0.0, 0.4239], ["Si", 0.1667, 0.1667, 0.4239], ["Si", 0.3333, 0.5, 0.4239], ["Si", 0.5, 0.8333, 0.4239], ["Si", 0.5, 0.3333, 0.4239], ["Si", 0.6667, 0.6667, 0.4239], ["Si", 0.8333, 0.0, 0.4239], ["Si", 0.6667, 0.1667, 0.4239], ["Si", 0.8333, 0.5, 0.4239], ["Si", 0.0, 0.8333, 0.4239], ["Si", 0.0, 0.3333, 0.4239], ["C", 1.0, 0.5, 0.4106], ["C", 0.1667, 0.8333, 0.4106], ["C", 0.0, 0.0, 0.4106], ["C", 0.1667, 0.3333, 0.4106], ["C", 0.3333, 0.6667, 0.4106], ["C", 0.3333, 0.1667, 0.4106], ["C", 0.5, 0.5, 0.4106], ["C", 0.6667, 0.8333, 0.4106], ["C", 0.5, 1.0, 0.4106], ["C", 0.6667, 0.3333, 0.4106], ["C", 0.8333, 0.6667, 0.4106], ["C", 0.8333, 0.1667, 0.4106], ["Si", 1.0, 0.5, 0.3702], ["Si", 0.1667, 0.8333, 0.3702], ["Si", 0.0, 0.0, 0.3702], ["Si", 0.1667, 0.3333, 0.3702], ["Si", 0.3333, 0.6667, 0.3702], ["Si", 0.3333, 0.1667, 0.3702], ["Si", 0.5, 0.5, 0.3702], ["Si", 0.6667, 0.8333, 0.3702], ["Si", 0.5, 1.0, 0.3702], ["Si", 0.6667, 0.3333, 0.3702], ["Si", 0.8333, 0.6667, 0.3702], ["Si", 0.8333, 0.1667, 0.3702], ["C", 0.1667, 0.6667, 0.3567], ["C", 0.3333, 0.0, 0.3567], ["C", 0.1667, 0.1667, 0.3567], ["C", 0.3333, 0.5, 0.3567], ["C", 0.5, 0.8333, 0.3567], ["C", 0.5, 0.3333, 0.3567], ["C", 0.6667, 0.6667, 0.3567], ["C", 0.8333, 0.0, 0.3567], ["C", 0.6667, 0.1667, 0.3567], ["C", 0.8333, 0.5, 0.3567], ["C", 0.0, 0.8333, 0.3567], ["C", 0.0, 0.3333, 0.3567], ["H", 0.1667, 0.6667, 0.3338], ["H", 0.3333, 0.0, 0.3338], ["H", 0.1667, 0.1667, 0.3338], ["H", 0.3333, 0.5, 0.3338], ["H", 0.5, 0.8333, 0.3338], ["H", 0.5, 0.3333, 0.3338], ["H", 0.6667, 0.6667, 0.3338], ["H", 0.8333, 0.0, 0.3338], ["H", 0.6667, 0.1667, 0.3338], ["H", 0.8333, 0.5, 0.3338], ["H", 0.0, 0.8333, 0.3338], ["H", 0.0, 0.3333, 0.3338], ["Si", 0.9973, 0.5033, 0.0], ["Si", 0.169, 0.8407, 0.0014], ["Si", 0.0001, 0.0071, 0.9992], ["Si", 0.1638, 0.3414, 0.9987], ["Si", 0.3348, 0.6722, 0.0018], ["Si", 0.3352, 0.171, 0.0016], ["Si", 0.5002, 0.5111, 0.9998], ["Si", 0.6669, 0.8376, 0.0022], ["Si", 0.4995, 0.0058, 0.0021], ["Si", 0.6698, 0.3437, 0.9977], ["Si", 0.8352, 0.6683, 0.9985], ["Si", 0.8312, 0.1729, 0.0009], ["C", 0.1674, 0.6721, 0.0127], ["C", 0.3337, 0.0047, 0.0153], ["C", 0.1676, 0.1728, 0.0122], ["C", 0.3328, 0.5046, 0.0136], ["C", 0.5007, 0.8393, 0.0145], ["C", 0.5002, 0.3416, 0.0118], ["C", 0.6689, 0.6711, 0.0135], ["C", 0.8335, 0.0044, 0.0131], ["C", 0.6641, 0.1726, 0.0132], ["C", 0.8337, 0.5046, 0.014], ["C", 0.0008, 0.8392, 0.0122], ["C", 0.999, 0.3377, 0.0143], ["Si", 0.1664, 0.6672, 0.0538], ["Si", 0.3333, 0.0007, 0.0549], ["Si", 0.1665, 0.1677, 0.0534], ["Si", 0.333, 0.5002, 0.0539], ["Si", 0.5001, 0.8344, 0.0546], ["Si", 0.5005, 0.3354, 0.0533], ["Si", 0.6672, 0.6667, 0.0538], ["Si", 0.8338, 0.0007, 0.0539], ["Si", 0.6665, 0.1685, 0.0537], ["Si", 0.8331, 0.5003, 0.0536], ["Si", 0.9998, 0.8342, 0.0534], ["Si", 0.9997, 0.3342, 0.0539], ["C", 0.1667, 0.5, 0.0671], ["C", 0.3333, 0.8333, 0.0671], ["C", 0.1667, 1.0, 0.0671], ["C", 0.3333, 0.3333, 0.0671], ["C", 0.5, 0.6667, 0.0671], ["C", 0.5, 0.1667, 0.0671], ["C", 0.6667, 0.5, 0.0671], ["C", 0.8333, 0.8333, 0.0671], ["C", 0.6667, 1.0, 0.0671], ["C", 0.8333, 0.3333, 0.0671], ["C", 0.0, 0.6667, 0.0671], ["C", 0.0, 0.1667, 0.0671], ["Si", 0.1667, 0.5, 0.1075], ["Si", 0.3333, 0.8333, 0.1075], ["Si", 0.1667, 1.0, 0.1075], ["Si", 0.3333, 0.3333, 0.1075], ["Si", 0.5, 0.6667, 0.1075], ["Si", 0.5, 0.1667, 0.1075], ["Si", 0.6667, 0.5, 0.1075], ["Si", 0.8333, 0.8333, 0.1075], ["Si", 0.6667, 1.0, 0.1075], ["Si", 0.8333, 0.3333, 0.1075], ["Si", 0.0, 0.6667, 0.1075], ["Si", 0.0, 0.1667, 0.1075], ["C", 0.1667, 0.6667, 0.121], ["C", 0.3333, 0.0, 0.121], ["C", 0.1667, 0.1667, 0.121], ["C", 0.3333, 0.5, 0.121], ["C", 0.5, 0.8333, 0.121], ["C", 0.5, 0.3333, 0.121], ["C", 0.6667, 0.6667, 0.121], ["C", 0.8333, 0.0, 0.121], ["C", 0.6667, 0.1667, 0.121], ["C", 0.8333, 0.5, 0.121], ["C", 0.0, 0.8333, 0.121], ["C", 0.0, 0.3333, 0.121], ["Si", 0.1667, 0.6667, 0.1613], ["Si", 0.3333, 0.0, 0.1613], ["Si", 0.1667, 0.1667, 0.1613], ["Si", 0.3333, 0.5, 0.1613], ["Si", 0.5, 0.8333, 0.1613], ["Si", 0.5, 0.3333, 0.1613], ["Si", 0.6667, 0.6667, 0.1613], ["Si", 0.8333, 0.0, 0.1613], ["Si", 0.6667, 0.1667, 0.1613], ["Si", 0.8333, 0.5, 0.1613], ["Si", 0.0, 0.8333, 0.1613], ["Si", 0.0, 0.3333, 0.1613], ["C", 1.0, 0.5, 0.1746], ["C", 0.1667, 0.8333, 0.1746], ["C", 0.0, 0.0, 0.1746], ["C", 0.1667, 0.3333, 0.1746], ["C", 0.3333, 0.6667, 0.1746], ["C", 0.3333, 0.1667, 0.1746], ["C", 0.5, 0.5, 0.1746], ["C", 0.6667, 0.8333, 0.1746], ["C", 0.5, 1.0, 0.1746], ["C", 0.6667, 0.3333, 0.1746], ["C", 0.8333, 0.6667, 0.1746], ["C", 0.8333, 0.1667, 0.1746], ["Si", 1.0, 0.5, 0.2151], ["Si", 0.1667, 0.8333, 0.2151], ["Si", 0.0, 0.0, 0.2151], ["Si", 0.1667, 0.3333, 0.2151], ["Si", 0.3333, 0.6667, 0.2151], ["Si", 0.3333, 0.1667, 0.2151], ["Si", 0.5, 0.5, 0.2151], ["Si", 0.6667, 0.8333, 0.2151], ["Si", 0.5, 1.0, 0.2151], ["Si", 0.6667, 0.3333, 0.2151], ["Si", 0.8333, 0.6667, 0.2151], ["Si", 0.8333, 0.1667, 0.2151], ["C", 0.1667, 0.6667, 0.2286], ["C", 0.3333, 0.0, 0.2286], ["C", 0.1667, 0.1667, 0.2286], ["C", 0.3333, 0.5, 0.2286], ["C", 0.5, 0.8333, 0.2286], ["C", 0.5, 0.3333, 0.2286], ["C", 0.6667, 0.6667, 0.2286], ["C", 0.8333, 0.0, 0.2286], ["C", 0.6667, 0.1667, 0.2286], ["C", 0.8333, 0.5, 0.2286], ["C", 0.0, 0.8333, 0.2286], ["C", 0.0, 0.3333, 0.2286], ["H", 0.1667, 0.6667, 0.2514], ["H", 0.3333, 0.0, 0.2514], ["H", 0.1667, 0.1667, 0.2514], ["H", 0.3333, 0.5, 0.2514], ["H", 0.5, 0.8333, 0.2514], ["H", 0.5, 0.3333, 0.2514], ["H", 0.6667, 0.6667, 0.2514], ["H", 0.8333, 0.0, 0.2514], ["H", 0.6667, 0.1667, 0.2514], ["H", 0.8333, 0.5, 0.2514], ["H", 0.0, 0.8333, 0.2514], ["H", 0.0, 0.3333, 0.2514], ["O", 0.223, 0.2647, 0.8116], ["P", 0.8332, 0.0619, 0.854], ["O", 0.0177, 0.6832, 0.6589], ["O", 0.8122, 0.5558, 0.7895], ["O", 0.6408, 0.8228, 0.9668], ["O", 0.3703, 0.2039, 0.8869], ["O", 0.5058, 0.724, 0.9225], ["O", 0.35, 0.6924, 0.621], ["O", 0.8397, 0.6648, 0.9645], ["O", 0.6166, 0.462, 0.8589], ["O", 0.8927, 0.7215, 0.8374], ["Hf", 0.6883, 0.5651, 0.8193], ["O", 0.6964, 0.2427, 0.8233], ["P", 0.9807, 0.9564, 0.7459], ["O", 0.6727, 0.6945, 0.7929], ["O", 0.3631, 0.9588, 0.7757], ["P", 0.0016, 0.0379, 0.9309], ["O", 0.6183, 0.4948, 0.9124], ["O", 0.4464, 0.54, 0.8807], ["O", 0.8299, 0.7574, 0.6678], ["O", 0.1529, 0.3523, 0.9648], ["O", 0.6854, 0.9666, 0.8685], ["P", 0.3554, 0.2691, 0.7967], ["O", 0.3881, 0.9412, 0.8301], ["O", 0.4419, 0.3702, 0.681], ["O", 0.5416, 0.5382, 0.7376], ["O", 0.7513, 0.4955, 0.6625], ["Hf", 0.726, 0.6401, 0.7561], ["O", 0.0838, 0.8967, 0.7407], ["O", 0.3633, 0.6849, 0.9664], ["Hf", 0.7955, 0.9037, 0.6487], ["O", 0.4715, 0.9995, 0.9658], ["O", 0.8241, 0.8473, 0.7396], ["O", 0.15, 0.8898, 0.8113], ["O", 0.9141, 0.6633, 0.9018], ["O", 0.1294, 0.3389, 0.6212], ["O", 0.1596, 0.9576, 0.6673], ["O", 0.3539, 0.8027, 0.8758], ["O", 0.9943, 0.5015, 0.9656], ["O", 0.3608, 0.1863, 0.622], ["Hf", 0.525, 0.7634, 0.8778], ["O", 0.847, 0.6684, 0.6202], ["O", 0.0284, 0.0897, 0.7251], ["O", 0.5384, 0.8387, 0.6611], ["O", 0.1634, 0.8404, 0.6195], ["Hf", 0.0194, 0.1825, 0.7992], ["O", 0.3904, 0.1259, 0.7134], ["O", 0.6629, 0.8313, 0.6164], ["O", 0.6964, 0.7099, 0.8778], ["O", 0.6145, 0.3401, 0.7255], ["P", 0.0722, 0.2574, 0.7301], ["P", 0.9889, 0.3387, 0.631], ["O", 0.8132, 0.0451, 0.6762], ["P", 0.5518, 0.1917, 0.7109], ["P", 0.3406, 0.7873, 0.8427], ["O", 0.9032, 0.8956, 0.9177], ["Hf", 0.5261, 0.3382, 0.6473], ["O", 0.34, 0.0058, 0.9217], ["O", 0.8365, 0.0419, 0.8216], ["O", 0.0818, 0.6911, 0.7697], ["O", 0.9542, 0.2783, 0.7168], ["P", 0.5026, 0.6928, 0.9533], ["O", 0.1664, 0.0933, 0.9237], ["O", 0.1502, 0.7222, 0.7165], ["Hf", 0.8025, 0.5182, 0.9318], ["O", 0.9967, 0.4764, 0.6177], ["O", 0.492, 0.4048, 0.8049], ["O", 0.6674, 0.319, 0.619], ["O", 0.0682, 0.2826, 0.7616], ["O", 0.4816, 0.965, 0.621], ["O", 0.9776, 0.1594, 0.9216], ["O", 0.9978, 0.0193, 0.9641], ["O", 0.3431, 0.1438, 0.966], ["O", 0.2955, 0.8169, 0.6597], ["Hf", 0.4154, 0.3441, 0.7226], ["O", 0.891, 0.6383, 0.7337], ["O", 0.5217, 0.4908, 0.6212], ["O", 0.1989, 0.8704, 0.9654], ["O", 0.675, 0.36, 0.964], ["O", 0.8767, 0.228, 0.8581], ["P", 0.3117, 0.9761, 0.8032], ["O", 0.8247, 0.1754, 0.9667], ["P", 0.855, 0.6436, 0.653], ["P", 0.0558, 0.7239, 0.7388], ["O", 0.192, 0.6777, 0.832], ["O", 0.1539, 0.9406, 0.882], ["O", 0.3331, 0.2503, 0.7648], ["O", 0.4548, 0.7421, 0.8365], ["O", 0.858, 0.1958, 0.6183], ["P", 0.8496, 0.3215, 0.8313], ["O", 0.9967, 0.0106, 0.7763], ["O", 0.6051, 0.2185, 0.6777], ["O", 0.6378, 0.117, 0.7202], ["O", 0.3636, 0.1403, 0.8114], ["O", 0.966, 0.3437, 0.662], ["P", 0.4265, 0.8288, 0.6413], ["O", 0.8669, 0.3861, 0.9168], ["O", 0.9628, 0.3281, 0.8092], ["O", 0.2186, 0.3441, 0.717], ["O", 0.9634, 0.9891, 0.6215], ["Hf", 0.7931, 0.2012, 0.6891], ["P", 0.588, 0.5365, 0.8832], ["P", 0.3385, 0.0057, 0.9541], ["O", 0.9121, 0.4808, 0.8396], ["Hf", 0.0153, 0.6651, 0.811], ["O", 0.9417, 0.024, 0.8668], ["P", 0.1608, 0.8386, 0.6528], ["Hf", 0.9685, 0.3247, 0.9417], ["O", 0.5003, 0.5523, 0.9641], ["P", 0.2588, 0.07, 0.8993], ["Hf", 0.9298, 0.8142, 0.877]]}, "structure_after_r2scan": {"lattice_angstrom": [[9.228, 5.328, 0.0], [-9.228, 5.328, 0.0], [0.0, 0.0, 46.825]], "sites_fractional": [["Si", 0.9994, 0.4984, 0.5826], ["Si", 0.1659, 0.836, 0.5847], ["Si", 0.9937, 0.9982, 0.5873], ["Si", 0.1646, 0.3334, 0.5852], ["Si", 0.3372, 0.6695, 0.5852], ["Si", 0.3396, 0.1709, 0.5881], ["Si", 0.5053, 0.4973, 0.5874], ["Si", 0.6666, 0.8319, 0.5824], ["Si", 0.4971, 0.9938, 0.5853], ["Si", 0.6648, 0.3287, 0.586], ["Si", 0.8345, 0.6653, 0.5848], ["Si", 0.8348, 0.1683, 0.583], ["C", 0.1679, 0.668, 0.5725], ["C", 0.334, 0.0011, 0.5727], ["C", 0.1663, 0.1657, 0.5746], ["C", 0.3352, 0.5, 0.5741], ["C", 0.499, 0.8318, 0.5705], ["C", 0.5012, 0.3328, 0.5716], ["C", 0.668, 0.6643, 0.5717], ["C", 0.8337, 0.0017, 0.571], ["C", 0.6645, 0.1618, 0.5723], ["C", 0.8328, 0.4984, 0.5718], ["C", 0.9993, 0.8343, 0.5723], ["C", 0.0013, 0.3336, 0.5698], ["Si", 0.1671, 0.6672, 0.5315], ["Si", 0.3338, 0.001, 0.532], ["Si", 0.1667, 0.1663, 0.5327], ["Si", 0.334, 0.4997, 0.5323], ["Si", 0.4994, 0.8332, 0.5309], ["Si", 0.5001, 0.3332, 0.5319], ["Si", 0.6667, 0.6652, 0.5315], ["Si", 0.8338, 0.0006, 0.5311], ["Si", 0.6654, 0.1651, 0.5316], ["Si", 0.8324, 0.4996, 0.5315], ["Si", 0.9997, 0.834, 0.5318], ["Si", 0.0003, 0.333, 0.5305], ["C", 0.1667, 0.5, 0.5181], ["C", 0.3333, 0.8333, 0.5181], ["C", 0.1667, 1.0, 0.5181], ["C", 0.3333, 0.3333, 0.5181], ["C", 0.5, 0.6667, 0.5181], ["C", 0.5, 0.1667, 0.5181], ["C", 0.6667, 0.5, 0.5181], ["C", 0.8333, 0.8333, 0.5181], ["C", 0.6667, 1.0, 0.5181], ["C", 0.8333, 0.3333, 0.5181], ["C", 0.0, 0.6667, 0.5181], ["C", 0.0, 0.1667, 0.5181], ["Si", 0.1667, 0.5, 0.4777], ["Si", 0.3333, 0.8333, 0.4777], ["Si", 0.1667, 1.0, 0.4777], ["Si", 0.3333, 0.3333, 0.4777], ["Si", 0.5, 0.6667, 0.4777], ["Si", 0.5, 0.1667, 0.4777], ["Si", 0.6667, 0.5, 0.4777], ["Si", 0.8333, 0.8333, 0.4777], ["Si", 0.6667, 1.0, 0.4777], ["Si", 0.8333, 0.3333, 0.4777], ["Si", 0.0, 0.6667, 0.4777], ["Si", 0.0, 0.1667, 0.4777], ["C", 0.1667, 0.6667, 0.4642], ["C", 0.3333, 0.0, 0.4642], ["C", 0.1667, 0.1667, 0.4642], ["C", 0.3333, 0.5, 0.4642], ["C", 0.5, 0.8333, 0.4642], ["C", 0.5, 0.3333, 0.4642], ["C", 0.6667, 0.6667, 0.4642], ["C", 0.8333, 0.0, 0.4642], ["C", 0.6667, 0.1667, 0.4642], ["C", 0.8333, 0.5, 0.4642], ["C", 0.0, 0.8333, 0.4642], ["C", 0.0, 0.3333, 0.4642], ["Si", 0.1667, 0.6667, 0.4239], ["Si", 0.3333, 0.0, 0.4239], ["Si", 0.1667, 0.1667, 0.4239], ["Si", 0.3333, 0.5, 0.4239], ["Si", 0.5, 0.8333, 0.4239], ["Si", 0.5, 0.3333, 0.4239], ["Si", 0.6667, 0.6667, 0.4239], ["Si", 0.8333, 0.0, 0.4239], ["Si", 0.6667, 0.1667, 0.4239], ["Si", 0.8333, 0.5, 0.4239], ["Si", 0.0, 0.8333, 0.4239], ["Si", 0.0, 0.3333, 0.4239], ["C", 1.0, 0.5, 0.4106], ["C", 0.1667, 0.8333, 0.4106], ["C", 0.0, 0.0, 0.4106], ["C", 0.1667, 0.3333, 0.4106], ["C", 0.3333, 0.6667, 0.4106], ["C", 0.3333, 0.1667, 0.4106], ["C", 0.5, 0.5, 0.4106], ["C", 0.6667, 0.8333, 0.4106], ["C", 0.5, 1.0, 0.4106], ["C", 0.6667, 0.3333, 0.4106], ["C", 0.8333, 0.6667, 0.4106], ["C", 0.8333, 0.1667, 0.4106], ["Si", 1.0, 0.5, 0.3702], ["Si", 0.1667, 0.8333, 0.3702], ["Si", 0.0, 0.0, 0.3702], ["Si", 0.1667, 0.3333, 0.3702], ["Si", 0.3333, 0.6667, 0.3702], ["Si", 0.3333, 0.1667, 0.3702], ["Si", 0.5, 0.5, 0.3702], ["Si", 0.6667, 0.8333, 0.3702], ["Si", 0.5, 1.0, 0.3702], ["Si", 0.6667, 0.3333, 0.3702], ["Si", 0.8333, 0.6667, 0.3702], ["Si", 0.8333, 0.1667, 0.3702], ["C", 0.1667, 0.6667, 0.3567], ["C", 0.3333, 0.0, 0.3567], ["C", 0.1667, 0.1667, 0.3567], ["C", 0.3333, 0.5, 0.3567], ["C", 0.5, 0.8333, 0.3567], ["C", 0.5, 0.3333, 0.3567], ["C", 0.6667, 0.6667, 0.3567], ["C", 0.8333, 0.0, 0.3567], ["C", 0.6667, 0.1667, 0.3567], ["C", 0.8333, 0.5, 0.3567], ["C", 0.0, 0.8333, 0.3567], ["C", 0.0, 0.3333, 0.3567], ["H", 0.1667, 0.6667, 0.3338], ["H", 0.3333, 0.0, 0.3338], ["H", 0.1667, 0.1667, 0.3338], ["H", 0.3333, 0.5, 0.3338], ["H", 0.5, 0.8333, 0.3338], ["H", 0.5, 0.3333, 0.3338], ["H", 0.6667, 0.6667, 0.3338], ["H", 0.8333, 0.0, 0.3338], ["H", 0.6667, 0.1667, 0.3338], ["H", 0.8333, 0.5, 0.3338], ["H", 0.0, 0.8333, 0.3338], ["H", 0.0, 0.3333, 0.3338], ["Si", 0.995, 0.4973, 0.9993], ["Si", 0.1679, 0.8365, 0.0011], ["Si", 0.9994, 0.0011, 0.9984], ["Si", 0.1637, 0.3366, 0.9987], ["Si", 0.3339, 0.6677, 0.0015], ["Si", 0.3343, 0.1668, 0.001], ["Si", 0.4996, 0.506, 0.0], ["Si", 0.6656, 0.833, 0.0015], ["Si", 0.4993, 0.002, 0.0021], ["Si", 0.669, 0.3377, 0.9982], ["Si", 0.8347, 0.6639, 0.9985], ["Si", 0.8305, 0.1676, 0.0007], ["C", 0.1659, 0.6674, 0.0121], ["C", 0.3331, 0.0012, 0.0151], ["C", 0.1664, 0.168, 0.0118], ["C", 0.3319, 0.5006, 0.0137], ["C", 0.4999, 0.8356, 0.0142], ["C", 0.4992, 0.3369, 0.0118], ["C", 0.6684, 0.6676, 0.0134], ["C", 0.8332, 0.9997, 0.0127], ["C", 0.6643, 0.1681, 0.0135], ["C", 0.8332, 0.5005, 0.014], ["C", 0.0003, 0.8355, 0.0122], ["C", 0.9984, 0.3336, 0.014], ["Si", 0.166, 0.6662, 0.0535], ["Si", 0.3332, 0.0002, 0.0547], ["Si", 0.1663, 0.1668, 0.0531], ["Si", 0.3327, 0.4995, 0.0538], ["Si", 0.5001, 0.8339, 0.0543], ["Si", 0.5001, 0.3346, 0.0532], ["Si", 0.6673, 0.6663, 0.0536], ["Si", 0.8336, 0.9996, 0.0535], ["Si", 0.6665, 0.1675, 0.0537], ["Si", 0.8331, 0.4996, 0.0535], ["Si", 0.9998, 0.8336, 0.0532], ["Si", 0.9995, 0.3336, 0.0536], ["C", 0.1667, 0.5, 0.0671], ["C", 0.3333, 0.8333, 0.0671], ["C", 0.1667, 1.0, 0.0671], ["C", 0.3333, 0.3333, 0.0671], ["C", 0.5, 0.6667, 0.0671], ["C", 0.5, 0.1667, 0.0671], ["C", 0.6667, 0.5, 0.0671], ["C", 0.8333, 0.8333, 0.0671], ["C", 0.6667, 1.0, 0.0671], ["C", 0.8333, 0.3333, 0.0671], ["C", 0.0, 0.6667, 0.0671], ["C", 0.0, 0.1667, 0.0671], ["Si", 0.1667, 0.5, 0.1075], ["Si", 0.3333, 0.8333, 0.1075], ["Si", 0.1667, 1.0, 0.1075], ["Si", 0.3333, 0.3333, 0.1075], ["Si", 0.5, 0.6667, 0.1075], ["Si", 0.5, 0.1667, 0.1075], ["Si", 0.6667, 0.5, 0.1075], ["Si", 0.8333, 0.8333, 0.1075], ["Si", 0.6667, 1.0, 0.1075], ["Si", 0.8333, 0.3333, 0.1075], ["Si", 0.0, 0.6667, 0.1075], ["Si", 0.0, 0.1667, 0.1075], ["C", 0.1667, 0.6667, 0.121], ["C", 0.3333, 0.0, 0.121], ["C", 0.1667, 0.1667, 0.121], ["C", 0.3333, 0.5, 0.121], ["C", 0.5, 0.8333, 0.121], ["C", 0.5, 0.3333, 0.121], ["C", 0.6667, 0.6667, 0.121], ["C", 0.8333, 0.0, 0.121], ["C", 0.6667, 0.1667, 0.121], ["C", 0.8333, 0.5, 0.121], ["C", 0.0, 0.8333, 0.121], ["C", 0.0, 0.3333, 0.121], ["Si", 0.1667, 0.6667, 0.1613], ["Si", 0.3333, 0.0, 0.1613], ["Si", 0.1667, 0.1667, 0.1613], ["Si", 0.3333, 0.5, 0.1613], ["Si", 0.5, 0.8333, 0.1613], ["Si", 0.5, 0.3333, 0.1613], ["Si", 0.6667, 0.6667, 0.1613], ["Si", 0.8333, 0.0, 0.1613], ["Si", 0.6667, 0.1667, 0.1613], ["Si", 0.8333, 0.5, 0.1613], ["Si", 0.0, 0.8333, 0.1613], ["Si", 0.0, 0.3333, 0.1613], ["C", 1.0, 0.5, 0.1746], ["C", 0.1667, 0.8333, 0.1746], ["C", 0.0, 0.0, 0.1746], ["C", 0.1667, 0.3333, 0.1746], ["C", 0.3333, 0.6667, 0.1746], ["C", 0.3333, 0.1667, 0.1746], ["C", 0.5, 0.5, 0.1746], ["C", 0.6667, 0.8333, 0.1746], ["C", 0.5, 1.0, 0.1746], ["C", 0.6667, 0.3333, 0.1746], ["C", 0.8333, 0.6667, 0.1746], ["C", 0.8333, 0.1667, 0.1746], ["Si", 1.0, 0.5, 0.2151], ["Si", 0.1667, 0.8333, 0.2151], ["Si", 0.0, 0.0, 0.2151], ["Si", 0.1667, 0.3333, 0.2151], ["Si", 0.3333, 0.6667, 0.2151], ["Si", 0.3333, 0.1667, 0.2151], ["Si", 0.5, 0.5, 0.2151], ["Si", 0.6667, 0.8333, 0.2151], ["Si", 0.5, 1.0, 0.2151], ["Si", 0.6667, 0.3333, 0.2151], ["Si", 0.8333, 0.6667, 0.2151], ["Si", 0.8333, 0.1667, 0.2151], ["C", 0.1667, 0.6667, 0.2286], ["C", 0.3333, 0.0, 0.2286], ["C", 0.1667, 0.1667, 0.2286], ["C", 0.3333, 0.5, 0.2286], ["C", 0.5, 0.8333, 0.2286], ["C", 0.5, 0.3333, 0.2286], ["C", 0.6667, 0.6667, 0.2286], ["C", 0.8333, 0.0, 0.2286], ["C", 0.6667, 0.1667, 0.2286], ["C", 0.8333, 0.5, 0.2286], ["C", 0.0, 0.8333, 0.2286], ["C", 0.0, 0.3333, 0.2286], ["H", 0.1667, 0.6667, 0.2514], ["H", 0.3333, 0.0, 0.2514], ["H", 0.1667, 0.1667, 0.2514], ["H", 0.3333, 0.5, 0.2514], ["H", 0.5, 0.8333, 0.2514], ["H", 0.5, 0.3333, 0.2514], ["H", 0.6667, 0.6667, 0.2514], ["H", 0.8333, 0.0, 0.2514], ["H", 0.6667, 0.1667, 0.2514], ["H", 0.8333, 0.5, 0.2514], ["H", 0.0, 0.8333, 0.2514], ["H", 0.0, 0.3333, 0.2514], ["O", 0.2053, 0.1838, 0.8148], ["P", 0.8173, 0.0125, 0.8542], ["O", 0.0167, 0.6844, 0.6588], ["O", 0.8318, 0.4866, 0.7896], ["O", 0.6376, 0.8136, 0.966], ["O", 0.3642, 0.1795, 0.884], ["O", 0.4988, 0.7, 0.9218], ["O", 0.3509, 0.6916, 0.6208], ["O", 0.8412, 0.6559, 0.9647], ["O", 0.6362, 0.425, 0.8635], ["O", 0.8998, 0.6605, 0.8376], ["Hf", 0.6968, 0.4725, 0.8209], ["O", 0.7099, 0.2602, 0.8271], ["P", 0.9458, 0.8849, 0.7481], ["O", 0.6739, 0.5989, 0.7938], ["O", 0.3563, 0.9194, 0.771], ["P", 0.9988, 0.0143, 0.9295], ["O", 0.6274, 0.4732, 0.9157], ["O", 0.4535, 0.4981, 0.8819], ["O", 0.8319, 0.7627, 0.6677], ["O", 0.1543, 0.345, 0.9646], ["O", 0.6813, 0.9233, 0.872], ["P", 0.3485, 0.2103, 0.8003], ["O", 0.4101, 0.8832, 0.8228], ["O", 0.4427, 0.3467, 0.6838], ["O", 0.5199, 0.4951, 0.7401], ["O", 0.749, 0.5, 0.6625], ["Hf", 0.7105, 0.5496, 0.7557], ["O", 0.0635, 0.8478, 0.7401], ["O", 0.3622, 0.6773, 0.966], ["Hf", 0.7913, 0.9052, 0.6487], ["O", 0.4723, 0.9953, 0.9658], ["O", 0.795, 0.7642, 0.7424], ["O", 0.1614, 0.8362, 0.8116], ["O", 0.9242, 0.6381, 0.9026], ["O", 0.1332, 0.3402, 0.6209], ["O", 0.1643, 0.9591, 0.6676], ["O", 0.3405, 0.733, 0.8679], ["O", 0.9865, 0.4868, 0.9646], ["O", 0.3622, 0.1861, 0.6221], ["Hf", 0.5201, 0.7146, 0.8771], ["O", 0.8465, 0.6696, 0.6202], ["O", 0.97, 0.0178, 0.7283], ["O", 0.5384, 0.8362, 0.6609], ["O", 0.1636, 0.8406, 0.6197], ["Hf", 0.0014, 0.1095, 0.8028], ["O", 0.4129, 0.1093, 0.7156], ["O", 0.6616, 0.8317, 0.6163], ["O", 0.7019, 0.6755, 0.8784], ["O", 0.6209, 0.3251, 0.7338], ["P", 0.0526, 0.1894, 0.734], ["P", 0.9943, 0.3404, 0.6315], ["O", 0.8154, 0.0556, 0.6742], ["P", 0.5753, 0.1877, 0.7153], ["P", 0.3575, 0.7266, 0.8349], ["O", 0.9073, 0.8718, 0.9159], ["Hf", 0.5257, 0.3395, 0.6479], ["O", 0.3422, 0.9958, 0.9215], ["O", 0.7993, 0.982, 0.8221], ["O", 0.0886, 0.653, 0.7671], ["O", 0.9595, 0.2477, 0.7222], ["P", 0.4997, 0.6809, 0.9531], ["O", 0.1648, 0.0776, 0.9217], ["O", 0.1504, 0.6947, 0.7136], ["Hf", 0.8154, 0.5007, 0.9342], ["O", 0.9978, 0.4758, 0.6181], ["O", 0.478, 0.342, 0.812], ["O", 0.6654, 0.3168, 0.6197], ["O", 0.0665, 0.2139, 0.7657], ["O", 0.4805, 0.9636, 0.6211], ["O", 0.9686, 0.1332, 0.9208], ["O", 0.9985, 0.0026, 0.963], ["O", 0.3416, 0.1379, 0.9655], ["O", 0.2945, 0.8134, 0.6595], ["Hf", 0.402, 0.3034, 0.7254], ["O", 0.8909, 0.582, 0.7315], ["O", 0.519, 0.4897, 0.6217], ["O", 0.199, 0.865, 0.9652], ["O", 0.6735, 0.3456, 0.9645], ["O", 0.8591, 0.1789, 0.858], ["P", 0.3185, 0.9241, 0.8005], ["O", 0.8246, 0.1647, 0.9665], ["P", 0.8551, 0.6478, 0.6531], ["P", 0.0539, 0.6821, 0.7369], ["O", 0.2219, 0.619, 0.8196], ["O", 0.1539, 0.9132, 0.8819], ["O", 0.3348, 0.2079, 0.7682], ["O", 0.4837, 0.696, 0.8336], ["O", 0.8622, 0.1984, 0.6189], ["P", 0.8604, 0.2885, 0.8327], ["O", 0.9664, 0.9382, 0.7788], ["O", 0.6359, 0.2358, 0.6832], ["O", 0.6633, 0.1156, 0.7236], ["O", 0.3702, 0.0829, 0.8119], ["O", 0.9815, 0.349, 0.6629], ["P", 0.4265, 0.8271, 0.6412], ["O", 0.8658, 0.3616, 0.9164], ["O", 0.9383, 0.2576, 0.8081], ["O", 0.1933, 0.2547, 0.7183], ["O", 0.9599, 0.9863, 0.6215], ["Hf", 0.8182, 0.2141, 0.692], ["P", 0.5996, 0.5037, 0.8854], ["P", 0.3391, 0.0002, 0.9539], ["O", 0.9613, 0.4449, 0.8412], ["Hf", 0.0279, 0.6143, 0.8091], ["O", 0.942, 0.9886, 0.8628], ["P", 0.1619, 0.8385, 0.6531], ["Hf", 0.9705, 0.3042, 0.9408], ["O", 0.4979, 0.5422, 0.9644], ["P", 0.256, 0.0488, 0.8978], ["Hf", 0.9324, 0.7726, 0.8752]]}, "definitions": "The barrier for holes is the channel's valence edge less the insulator's, and that for electrons is the insulator's conduction edge less the channel's. By our own rule, the glass's valence edge passes over one filled level for every 20 anions, which in oxides usually puts it 0.2 to 0.7 eV under the highest, and with nitrogen can put it further. Its conduction edge passes over up to as many empty levels that are spread over fewer than ten atoms.", "run_times": ["r²SCAN and HSE06 on the channel's crystal (8 atoms): 8 s on 16 vCPUs (Intel Xeon).", "melt, quench and vibrations of the glass with PET-MAD, 6 runs (99 atoms): 1,644 to 2,021 s each on 4 vCPUs (AMD EPYC).", "r²SCAN relaxation of the glass in the DFT code, 6 runs (99 atoms): 142 to 767 s each on 16 vCPUs (AMD EPYC, Intel Xeon).", "levels of the glass in the DFT code, once with HSE06 and twice with dielectric-dependent PBE0, 6 runs (99 atoms): 315 to 812 s each on 16 vCPUs (AMD EPYC, Intel Xeon).", "melt and quench of the insulator on the channel with PET-MAD, 10 runs (279 atoms): 966 to 2,751 s each on 16 vCPUs (AMD EPYC, Intel Xeon).", "r²SCAN relaxation of the stack in the DFT code, 10 runs (375 atoms): 264 to 653 s each on 16 vCPUs (AMD EPYC, Intel Xeon)."]}